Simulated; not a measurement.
{"formula": "La5O4(TeO3)2Br3", "space_group": "C2/m", "property": "electric field gradients and quadrupole couplings", "method": {"name": "r²SCAN", "program": "dft", "known_error": "In our tests on 74 crystals, 83 quadrupole couplings of various elements lay typically 10% from the measured ones, and within 25% four times in five, though small ones can be far off."}, "notes": ["The gradients are for atoms at rest. Vzz is the tensor's principal value of largest size. A coupling is the size of eQVzz/h, for the isotope's tabulated quadrupole moment Q (Stone, IAEA, INDC(NDS)-0833, 2021). A site's number counts its element's sites in the structure's order.", "Spin–orbit coupling is left out, which can move the gradients at and beside Te. In our tests it moved some heavy elements' by next to nothing, and Bi's in Bi₂Se₃ by over half.", "The remaining notes are on the crystal's structure and ground state.", "The gap in r²SCAN is typically 20 to 30% too narrow, by our tests."], "caution": "Some of these results are doubtful; see the notes after them.", "structure": {"cell": {"a": 13.117, "b": 5.753, "c": 10.514, "beta": 93.84}, "sites": [["La", "2a", 0, 0, 0], ["La", "4i", 0.2962, 0, 0.104], ["La", "4i", 0.3857, 0, 0.7699], ["Te", "4i", 0.0726, 0, 0.6834], ["Br", "2d", 0, 0.5, 0.5], ["Br", "4i", 0.1812, 0, 0.3673], ["O", "4i", 0.2082, 0, 0.7437], ["O", "8j", 0.0391, 0.2394, 0.798], ["O", "8j", 0.1488, 0.2533, 0.0573]], "relaxed_in": "r²SCAN", "starting_structure": "a guess, made by putting other elements into another crystal's structure, and relaxing or resizing it with learned potentials"}, "values": {"sites": {"La1": {"Vzz_1e21_V_per_m2": -12.6, "asymmetry": 0.34, "isotope": "139La", "quadrupole_coupling_size_MHz": 62.9, "highest_NQR_line_MHz": 13.3}, "La2": {"Vzz_1e21_V_per_m2": 7.23, "asymmetry": 0.8, "isotope": "139La", "quadrupole_coupling_size_MHz": 36.0, "highest_NQR_line_MHz": 7.19}, "La3": {"Vzz_1e21_V_per_m2": -16.4, "asymmetry": 0.47, "isotope": "139La", "quadrupole_coupling_size_MHz": 81.7, "highest_NQR_line_MHz": 17.1}, "Te": {"Vzz_1e21_V_per_m2": -48.0, "asymmetry": 0.15}, "Br1": {"Vzz_1e21_V_per_m2": -5.48, "asymmetry": 0.68, "Vzz_axis": "at 87° to its shortest bond (to La)", "isotope": "79Br", "quadrupole_coupling_size_MHz": 40.9, "highest_NQR_line_MHz": 22.0}, "Br2": {"Vzz_1e21_V_per_m2": 2.27, "asymmetry": 0.83, "Vzz_axis": "at 42° to its shortest bond (to La)", "isotope": "79Br", "quadrupole_coupling_size_MHz": 16.9, "highest_NQR_line_MHz": 9.39}, "O1": {"Vzz_1e21_V_per_m2": 10.0, "asymmetry": 0.26, "isotope": "17O", "quadrupole_coupling_size_MHz": 6.19, "highest_NQR_line_MHz": 1.83}, "O2": {"Vzz_1e21_V_per_m2": 10.2, "asymmetry": 0.13, "isotope": "17O", "quadrupole_coupling_size_MHz": 6.32, "highest_NQR_line_MHz": 1.89}, "O3": {"Vzz_1e21_V_per_m2": -0.92, "asymmetry": 0.91, "isotope": "17O", "quadrupole_coupling_size_MHz": 0.571, "highest_NQR_line_MHz": 0.153}}}, "ground_state": {"method": "r²SCAN", "program": "dft", "energy_above_hull_meV_per_atom": 0, "magnetic_order": "none"}, "notes_on_the_results": {"notes": ["By Löwdin's projections, Br1's p orbital along the axis of Vzz holds 1.91 electrons, and the two across it 1.83 each on average; Br2's p orbital along the axis of Vzz holds 1.83 electrons, and the two across it 1.83 each on average. These counts move charge from anions to cations, so they compare only between sites with like neighbours, and to about 0.03 electron. In our tests an imbalance of under 0.2 electron followed the gradient poorly.", "Where the asymmetry is near 1, Vzz's sign and axis say little."]}, "run_times": {"this_property": ["r²SCAN single point with electric field gradients (20 atoms, 108 k-points): 18 s on 16 vCPUs (Intel Xeon).", "r²SCAN single point (20 atoms, 108 k-points): 32 s on 16 vCPUs (Intel Xeon).", "Together these used 13 vCPU-minutes."]}}